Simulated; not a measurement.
{"subject": "A step of wet etching: the Si–Cl bond of Si(SiH₃)₃–Cl, attacked in water by water, helped by HF, with 3 further water molecules", "context": "The cluster is a free molecule that stands for one site of silicon after a halogen's etch, with no lattice to hold it. The etchant is met in dilute HF. Clusters and etchants are crossed systematically, so this needn't be a workable etch, and one step's rate isn't a film's etch rate.", "cluster_smiles": "[SiH3][Si:1]([SiH3])([SiH3])[Cl:2]", "etchant_smiles": "[OH2:3].F", "numbered_atoms": "1 is the centre, 2 leaves it, and 3 or an atom like it attacks. Protons on N, O, S and halogens are free to move, so the names are of the starting forms.", "total_charge": 0, "method": {"search": "A learned potential (OrbMol-v2), with a correction for the solvent that we fitted to DFT, searched at random for the complexes, intermediates and saddles, with protons passing directly or by way of the other molecules. It kept only paths on which the named etchant breaks the named bond, though a water may bind the centre too, and which leave the cluster's other bonds whole. So an attack by another of the molecules, on another bond or on a capping group may be faster. Most of that search ran on a quicker network that we taught to copy the potential, which then refined the lowest. All structures are closed shells, so no path by way of radicals, or of the solid's own electrons and holes, was searched.", "structures_and_vibrations": "B3LYP-D4 in PySCF, in a C-PCM continuum of water with SMD's radii (but at least 2 Å for metals), then converged the lowest candidates, followed each saddle downhill to both its ends by relaxations in short steps, and gave the vibrations, by differences of its forces. Its basis is def2-SVP on H to F, and def2-TZVP on heavier atoms without the main groups' f functions, with diffuse functions on N, chalcogens and halogens. Every structure, vibration and energy here is from DFT or beyond. ", "energies": "Final energies are single points by PySCF, in the def2-TZVPD basis with density fitting, in SMD's continuum of water at 25 °C, with SMD18's radii for Br and I and at least 2 Å for each metal. Elements past Kr have def2's scalar-relativistic core potentials, and there is no other relativity, no spin–orbit coupling and no counterpoise correction. The second continuum is C-PCM, with 1.2 times the van der Waals radii (1.32 Å for H, and at least 2.4 Å for metals) and no surface tensions. The values in a vacuum are on the same structures. There most ions with two or more negative charges don't bind their last electrons, which only the basis holds in. CCSD(T) is a composite estimate of its basis limit in a vacuum, with ωB97M-V's solvation energy added: Hartree–Fock in quadruple zeta, MP2's correlation extrapolated from triple and quadruple zeta (both by PySCF), and Psi4's DLPNO-CCSD(T) less its local MP2 in triple zeta, with its normal cut-offs, but for a tight one on pairs and looser ones on triples. The bases are jun-cc-pV(n+d)Z for H, B to F and Al to Cl, cc-pwCVnZ for the d block, and aug-cc-pwCVnZ less its highest diffuse shell for the heavier p block, with core potentials from Cu on. The d block's outer cores and the heavier p block's d shells are correlated, and other cores are frozen. On 14 small reactions of ours, the local approximation was 0.014 eV (0.6% of their mean size) from canonical CCSD(T) on average, and at most 0.04 eV (3%), and bound every complex a little too weakly.", "charges_and_bond_orders": "Charges, Wiberg's bond orders (both in intrinsic atomic orbitals) and frontier levels are ωB97M-V's in SMD. Atoms are numbered by their lines in that point's own structure, and angles are in degrees.", "free_energies": "A free energy adds to each method's energy the zero-point and thermal terms of a rigid rotor and harmonic oscillator, with Grimme's free-rotor entropy for soft modes, at 1 mol/L. Each state is the lowest arrangement that was found for it, with no symmetry number or entropy of conformers, so values are for one bond. Changes of conformer and of hydrogen bonds, the moves of protons away from an intermediate's centre or within the reactants' and products' complexes, and a metal's uptake of water are all taken to be fast.", "barriers_and_rates": "The barrier is the largest rise in free energy along the path, from the separate reactants, their complex, or any intermediate that is reached before that rise's top. B3LYP-D4, with estimated thermal terms, judges which minima off the path are so reached. But where such a minimum seemed deep enough to raise the barrier, and its way in lay within about 30 kJ/mol of that top, ωB97M-V at 25 °C settles it for all methods. Every method's barrier is along the path that is lowest by ωB97M-V, which needn't be its own lowest. Rates are Eyring's, with no tunnelling or recrossing. The continuum is that of pure water at 25 °C at every temperature, which is a rough stand-in for a hot or concentrated bath, and its own entropy is counted in the energy. Bringing molecules together costs a gas's entropy here, so a barrier from the separate reactants probably grows too fast with temperature, by roughly 15 kJ/mol in 100 K, and these rates give no reliable activation energy."}, "known_errors": "These calculations missed their check against measurements, in every method. On 31 measured rates of molecules in water, ωB97M-V's barriers are 13 kJ/mol (17%) off on average, which is over a hundredfold in rate. It orders 49 of 53 clearly different pairs of molecules' rates rightly, but its differences are about as far off as the measured ones are large. Against 19 etch rates of Si, Ge and their compounds, each taken as one site's barrier, it's 27 kJ/mol (30%) off, and orders only 16 of 21 clear pairs rightly, so it doesn't predict selectivities. Its 22 activation energies are 30 kJ/mol (51%) too low on average. No molecule tested an oxidation, fluoride's attack on Si, or any bond of Si or Ge but Si–O, and nothing tested HfO₂, ZrO₂, a low-k film or any III–V compound but AlN. Water's own path also runs in such a bath, so a barrier above water's doesn't mean that this etchant slows the step. In our own tests, three new searches in place of the one, with an earlier and less thorough way of following them up, moved 102 barriers by 4 kJ/mol (6%) on average, 13 of them by over 10, and by at most 26. Converging and vibrating the structures again in a triple-zeta basis on every atom moved 21 smaller cases' barriers by 1.2 kJ/mol (1.4%) on average, and by at most 4. The forces leave out the grid's response. Adding it, on a finer grid, moved 34 structures' free energies by 0.3 kJ/mol on average (0.4% of a typical barrier), and by at most 3.", "separate_reactants": {"about": "The zero of every level is the cluster alone at 1 mol/L, and the etchant together with its waters at 1 mol/L, each in the continuum.", "cluster": {"centre": "Si2", "centre's_charge": 0.22, "centre's_neighbours": [{"atoms": "Si2–Cl5", "group": "Cl, which leaves", "length_ang": 2.128, "bond_order": 0.82, "charge": -0.38, "hydrogen_bonds_accepted": 0}, {"atoms": "Si2–Si1", "group": "SiH₃", "length_ang": 2.348, "bond_order": 0.97, "charge": 0.42, "angle_from_the_leaving_atom": 107}, {"atoms": "Si2–Si3", "group": "SiH₃", "length_ang": 2.348, "bond_order": 0.97, "charge": 0.41, "angle_from_the_leaving_atom": 106}, {"atoms": "Si2–Si4", "group": "SiH₃", "length_ang": 2.348, "bond_order": 0.97, "charge": 0.42, "angle_from_the_leaving_atom": 107}], "highest_filled_eV": -9.617, "lowest_empty_eV": 0.582}, "etchant_with_its_waters": {"molecules": "HF + 4 H₂O", "highest_filled_eV": -11.544, "imaginary_modes_counted_as_real_per_cm": ["13i"]}}, "mechanism": "associative: the centre takes a new group, and the bond breaks afterwards", "lowest_path_found": [{"point": "the reactants' complex", "molecules": "Si₄H₉Cl + HF + 4 H₂O", "free_energy_at_25_C_kJ_per_mol": {"ωB97M-V": 27.5, "PBE0-D3(BJ)": 31.4, "r²SCAN-D4": 30.7, "LC-ωPBE-D3(BJ)": 29.1, "CCSD(T)": 34.8, "ωB97M-V in C-PCM": 34.3}, "energy_without_thermal_terms_by_ωB97M-V_kJ_per_mol": -31.7, "centre": "Si2", "centre's_charge": 0.23, "centre's_neighbours": [{"atoms": "Si2–Cl5", "group": "Cl, which leaves", "length_ang": 2.159, "bond_order": 0.77, "charge": -0.41, "hydrogen_bonds_accepted": 0}, {"atoms": "Si2–Si1", "group": "SiH₃", "length_ang": 2.351, "bond_order": 0.97, "charge": 0.42, "angle_from_the_leaving_atom": 105}, {"atoms": "Si2–Si3", "group": "SiH₃", "length_ang": 2.351, "bond_order": 0.97, "charge": 0.42, "angle_from_the_leaving_atom": 104}, {"atoms": "Si2–Si4", "group": "SiH₃", "length_ang": 2.351, "bond_order": 0.97, "charge": 0.41, "angle_from_the_leaving_atom": 102}], "imaginary_modes_counted_as_real_per_cm": ["2i"]}, {"point": "saddle 1", "what": "Between the two ends of its descents, Si2–O6 forms.", "unstable_mode_per_cm": "24i", "that_mode_mostly_changes": ["Si2–O6"], "free_energy_at_25_C_kJ_per_mol": {"ωB97M-V": 34.6, "PBE0-D3(BJ)": 41.1, "r²SCAN-D4": 39.5, "LC-ωPBE-D3(BJ)": 38.1, "CCSD(T)": 43.4, "ωB97M-V in C-PCM": 40.1}, "energy_without_thermal_terms_by_ωB97M-V_kJ_per_mol": -25.1, "centre": "Si2", "centre's_charge": 0.24, "centre's_neighbours": [{"atoms": "Si2–Cl5", "group": "Cl, which leaves", "length_ang": 2.229, "bond_order": 0.66, "charge": -0.47, "hydrogen_bonds_accepted": 0}, {"atoms": "Si2–Si1", "group": "SiH₃", "length_ang": 2.345, "bond_order": 0.97, "charge": 0.42, "angle_from_the_leaving_atom": 97}, {"atoms": "Si2–Si3", "group": "SiH₃", "length_ang": 2.343, "bond_order": 0.98, "charge": 0.42, "angle_from_the_leaving_atom": 95}, {"atoms": "Si2–Si4", "group": "SiH₃", "length_ang": 2.343, "bond_order": 0.98, "charge": 0.42, "angle_from_the_leaving_atom": 96}, {"atoms": "Si2–O6", "group": "OH₂", "length_ang": 2.497, "bond_order": 0.14, "charge": -0.73, "hydrogen_bonds_accepted": 1, "angle_from_the_leaving_atom": 178}]}, {"point": "intermediate 1", "what": "an adduct", "molecules": "Si₄H₁₁OCl + HF + 3 H₂O", "free_energy_at_25_C_kJ_per_mol": {"ωB97M-V": 28.9, "PBE0-D3(BJ)": 35.1, "r²SCAN-D4": 32.6, "LC-ωPBE-D3(BJ)": 34.6, "CCSD(T)": 40.5, "ωB97M-V in C-PCM": 30.7}, "energy_without_thermal_terms_by_ωB97M-V_kJ_per_mol": -32.1, "centre": "Si2", "centre's_charge": 0.33, "centre's_neighbours": [{"atoms": "Si2–Cl5", "group": "Cl, which leaves", "length_ang": 2.544, "bond_order": 0.35, "charge": -0.64, "hydrogen_bonds_accepted": 0}, {"atoms": "Si2–Si1", "group": "SiH₃", "length_ang": 2.34, "bond_order": 0.98, "charge": 0.41, "angle_from_the_leaving_atom": 84}, {"atoms": "Si2–Si3", "group": "SiH₃", "length_ang": 2.338, "bond_order": 0.98, "charge": 0.42, "angle_from_the_leaving_atom": 84}, {"atoms": "Si2–Si4", "group": "SiH₃", "length_ang": 2.338, "bond_order": 0.98, "charge": 0.42, "angle_from_the_leaving_atom": 84}, {"atoms": "Si2–O10", "group": "OH₂", "length_ang": 1.92, "bond_order": 0.41, "charge": -0.72, "hydrogen_bonds_accepted": 0, "angle_from_the_leaving_atom": 178}]}, {"point": "saddle 2", "what": "Between the two ends of its descents, Si2–Cl5 breaks and H25 moves from O9 to O8.", "unstable_mode_per_cm": "486i", "that_mode_mostly_changes": ["O8–H25", "O9–H25"], "free_energy_at_25_C_kJ_per_mol": {"ωB97M-V": 32.8, "PBE0-D3(BJ)": 37.2, "r²SCAN-D4": 32.9, "LC-ωPBE-D3(BJ)": 35.6, "CCSD(T)": 47.9, "ωB97M-V in C-PCM": 40.0}, "energy_without_thermal_terms_by_ωB97M-V_kJ_per_mol": -24.4, "centre": "Si2", "centre's_charge": 0.37, "centre's_neighbours": [{"atoms": "Si2–Cl5", "group": "Cl, which leaves", "length_ang": 2.789, "bond_order": 0.21, "charge": -0.66, "hydrogen_bonds_accepted": 1}, {"atoms": "Si2–Si1", "group": "SiH₃", "length_ang": 2.342, "bond_order": 0.98, "charge": 0.42, "angle_from_the_leaving_atom": 79}, {"atoms": "Si2–Si3", "group": "SiH₃", "length_ang": 2.343, "bond_order": 0.98, "charge": 0.42, "angle_from_the_leaving_atom": 80}, {"atoms": "Si2–Si4", "group": "SiH₃", "length_ang": 2.343, "bond_order": 0.97, "charge": 0.4, "angle_from_the_leaving_atom": 79}, {"atoms": "Si2–O9", "group": "OH₂", "length_ang": 1.818, "bond_order": 0.51, "charge": -0.76, "hydrogen_bonds_accepted": 0, "angle_from_the_leaving_atom": 177}], "other_changing_bonds": [{"atoms": "O8–H25", "length_ang": 1.235, "bond_order": 0.39}, {"atoms": "O9–H25", "length_ang": 1.182, "bond_order": 0.44}]}, {"point": "the products' complex", "molecules": "Si₄H₁₀O + Cl⁻ + HF + H₃O⁺ + 2 H₂O", "free_energy_at_25_C_kJ_per_mol": {"ωB97M-V": 23.9, "PBE0-D3(BJ)": 18.0, "r²SCAN-D4": 10.9, "LC-ωPBE-D3(BJ)": 24.6, "CCSD(T)": 32.8, "ωB97M-V in C-PCM": 32.9}, "energy_without_thermal_terms_by_ωB97M-V_kJ_per_mol": -41.9, "centre": "Si2", "centre's_charge": 0.48, "centre's_neighbours": [{"atoms": "Si2–Cl5", "group": "Cl, which leaves", "length_ang": 4.089, "bond_order": 0, "charge": -0.71, "hydrogen_bonds_accepted": 3}, {"atoms": "Si2–Si1", "group": "SiH₃", "length_ang": 2.353, "bond_order": 0.97, "charge": 0.37}, {"atoms": "Si2–Si3", "group": "SiH₃", "length_ang": 2.356, "bond_order": 0.96, "charge": 0.36}, {"atoms": "Si2–Si4", "group": "SiH₃", "length_ang": 2.351, "bond_order": 0.96, "charge": 0.38}, {"atoms": "Si2–O10", "group": "OH", "length_ang": 1.691, "bond_order": 0.71, "charge": -0.85, "hydrogen_bonds_accepted": 1}]}], "barrier": {"at_25_C_kJ_per_mol": {"ωB97M-V": 34.6, "PBE0-D3(BJ)": 41.1, "r²SCAN-D4": 39.5, "LC-ωPBE-D3(BJ)": 38.1, "CCSD(T)": 47.9, "ωB97M-V in C-PCM": 40.1}, "range_over_the_methods_kJ_per_mol": 13.3, "that_range_as_percent_of_ωB97M-V's_barrier": 38, "by_ωB97M-V_it_runs": "from the separate reactants to saddle 1", "its_parts_by_ωB97M-V_kJ_per_mol": {"energy_in_a_vacuum": -8.9, "the_continuum": -16.2, "zero_point_energy": 7.6, "thermal_enthalpy": 2.3, "minus_T_times_entropy": 49.8}, "the_same_rise_by_the_structures'_B3LYP-D4_kJ_per_mol": 45.3}, "rates": [{"celsius": 25, "barrier_by_ωB97M-V_kJ_per_mol": 34.6, "log10_of_the_rate_per_second_with_1_mol_per_L_of_etchant": {"ωB97M-V": 6.7, "PBE0-D3(BJ)": 5.6, "r²SCAN-D4": 5.9, "LC-ωPBE-D3(BJ)": 6.1, "CCSD(T)": 4.4, "ωB97M-V in C-PCM": 5.8}, "log10_of_the_dilute_rate_constant_from_the_separate_reactants_by_ωB97M-V_L_per_mol_s": 6.7}, {"celsius": 80, "barrier_by_ωB97M-V_kJ_per_mol": 44.5, "log10_of_the_rate_per_second_with_1_mol_per_L_of_etchant": {"ωB97M-V": 6.3, "PBE0-D3(BJ)": 5.3, "r²SCAN-D4": 5.6, "LC-ωPBE-D3(BJ)": 5.8, "CCSD(T)": 4.2, "ωB97M-V in C-PCM": 5.3}}], "another_path": {"mechanism": "direct: no adduct of the new group was found to lie on the path", "points": ["the reactants' complex", {"point": "saddle 3", "what": "Between the two ends of its descents, Si2–O10 forms, Si2–Cl5 breaks and H27 moves from O10 to O8.", "unstable_mode_per_cm": "551i", "that_mode_mostly_changes": ["O8–H27", "O10–H27"], "free_energy_at_25_C_kJ_per_mol": {"ωB97M-V": 41.6, "PBE0-D3(BJ)": 43.4, "r²SCAN-D4": 39.9, "LC-ωPBE-D3(BJ)": 43.5, "CCSD(T)": 56.7, "ωB97M-V in C-PCM": 48.3}, "energy_without_thermal_terms_by_ωB97M-V_kJ_per_mol": -15.4, "centre": "Si2", "centre's_charge": 0.34, "centre's_neighbours": [{"atoms": "Si2–Cl5", "group": "Cl, which leaves", "length_ang": 2.596, "bond_order": 0.32, "charge": -0.66, "hydrogen_bonds_accepted": 0}, {"atoms": "Si2–Si1", "group": "SiH₃", "length_ang": 2.339, "bond_order": 0.98, "charge": 0.42, "angle_from_the_leaving_atom": 82}, {"atoms": "Si2–Si3", "group": "SiH₃", "length_ang": 2.338, "bond_order": 0.98, "charge": 0.42, "angle_from_the_leaving_atom": 82}, {"atoms": "Si2–Si4", "group": "SiH₃", "length_ang": 2.339, "bond_order": 0.97, "charge": 0.41, "angle_from_the_leaving_atom": 82}, {"atoms": "Si2–O10", "group": "OH₂", "length_ang": 1.891, "bond_order": 0.44, "charge": -0.74, "hydrogen_bonds_accepted": 1, "angle_from_the_leaving_atom": 178}], "other_changing_bonds": [{"atoms": "O8–H27", "length_ang": 1.224, "bond_order": 0.4}, {"atoms": "O10–H27", "length_ang": 1.193, "bond_order": 0.43}], "other_imaginary_modes_counted_as_real_per_cm": ["12i"]}, "the products' complex"], "barrier_at_25_C_kJ_per_mol": {"ωB97M-V": 41.6, "PBE0-D3(BJ)": 43.4, "r²SCAN-D4": 39.9, "LC-ωPBE-D3(BJ)": 43.5, "CCSD(T)": 56.7, "ωB97M-V in C-PCM": 48.3}}, "other_minima": [{"point": "intermediate 2", "what": "an adduct", "molecules": "Si₄H₉ClF⁻ + H₃O⁺ + 3 H₂O", "free_energy_at_25_C_kJ_per_mol": {"ωB97M-V": 3.5, "PBE0-D3(BJ)": 14.2, "r²SCAN-D4": 8.2, "LC-ωPBE-D3(BJ)": 13.8, "CCSD(T)": 16.7, "ωB97M-V in C-PCM": 14.1}, "energy_without_thermal_terms_by_ωB97M-V_kJ_per_mol": -59.4, "centre": "Si2", "centre's_charge": 0.43, "centre's_neighbours": [{"atoms": "Si2–Cl5", "group": "Cl, which leaves", "length_ang": 2.631, "bond_order": 0.3, "charge": -0.68, "hydrogen_bonds_accepted": 0}, {"atoms": "Si2–Si1", "group": "SiH₃", "length_ang": 2.339, "bond_order": 0.97, "charge": 0.41, "angle_from_the_leaving_atom": 81}, {"atoms": "Si2–Si3", "group": "SiH₃", "length_ang": 2.34, "bond_order": 0.97, "charge": 0.4, "angle_from_the_leaving_atom": 81}, {"atoms": "Si2–Si4", "group": "SiH₃", "length_ang": 2.339, "bond_order": 0.97, "charge": 0.41, "angle_from_the_leaving_atom": 81}, {"atoms": "Si2–F7", "group": "F", "length_ang": 1.765, "bond_order": 0.42, "charge": -0.6, "hydrogen_bonds_accepted": 2, "angle_from_the_leaving_atom": 180}]}], "net_reaction": {"about": "That bond's reaction with the neutral reagent, between separate molecules in the continuum with no explicit water, each at 1 mol/L but for water, which is pure. Against eight measured equilibria, ωB97M-V's net reactions are 28 kJ/mol (109%) too favourable for the four in which HF replaces a borate's OH, and 6 (47%) off on average for the rest.", "smiles": "O + [SiH3][Si]([SiH3])([SiH3])Cl >> Cl + O[Si]([SiH3])([SiH3])[SiH3]", "free_energy_at_25_C_kJ_per_mol": {"ωB97M-V": 22.1, "PBE0-D3(BJ)": 27.0, "r²SCAN-D4": 20.6, "LC-ωPBE-D3(BJ)": 23.1, "CCSD(T)": 24.1, "ωB97M-V in C-PCM": 15.8}, "energy_without_thermal_terms_by_ωB97M-V_kJ_per_mol": 36.6}, "other_saddles_or_held_points": {"about": "These are the structures' own B3LYP-D4 energies, with no thermal terms, above the reactants' complex. None is on the paths above.", "list": [{"between": ["the reactants' complex", "intermediate 2"], "is_a_saddle": true, "energy_kJ_per_mol": 8.2, "changing_bonds_ang": ["Si–F 2.42", "F–H 1.17", "O–H 1.18"]}, {"between": ["intermediate 1", "an adduct"], "is_a_saddle": true, "energy_kJ_per_mol": 16.4, "changing_bonds_ang": ["Si–Cl 2.71", "Si–O 1.82", "O–H 1.19", "F–H 1.15"]}, {"between": ["the reactants' complex", "an adduct"], "is_a_saddle": true, "energy_kJ_per_mol": 19.1, "changing_bonds_ang": ["Si–Cl 2.62", "Si–O 1.87", "F–H 1.47", "F–H 1.15", "O–H 1.35", "O–H 1.19", "O–H 1.02", "O–H 1.10"]}, {"between": ["intermediate 2", "a side reaction's product"], "is_a_saddle": false, "energy_kJ_per_mol": 29.3, "changing_bonds_ang": ["Si–Cl 4.53"]}]}, "starts_in_the_search": 11276, "doubts": ["Some of these results are doubtful; see the notes after them."], "series": ["Si–Cl, with H or SiH₃ on the centre, in which what changes is the number of SiH₃ groups on the centre", "Si(SiH₃)₃–Cl with each etchant"], "structures_ang": {"the separate cluster": ["Si 0.657 1.879 1.065", "Si -0.379 0.236 -0.254", "Si 1.070 -0.647 -1.876", "Si -1.388 -1.443 1.040", "Cl -1.948 1.209 -1.313", "H -0.328 2.460 2.014", "H 1.196 2.957 0.197", "H 1.770 1.257 1.828", "H 1.616 0.451 -2.715", "H 2.188 -1.349 -1.195", "H 0.336 -1.608 -2.739", "H -2.103 -2.399 0.157", "H -0.334 -2.166 1.799", "H -2.352 -0.836 1.992"], "the reactants' complex": ["Si -0.654 3.102 0.053", "Si 0.446 1.650 -1.433", "Si -0.970 0.599 -2.987", "Si 2.020 0.237 -0.406", "Cl 1.701 2.925 -2.640", "O -1.295 -0.019 0.138", "F 0.429 -1.798 3.473", "O -0.691 -2.546 -0.508", "O -0.799 0.144 2.761", "O 1.141 -3.380 1.346", "H -0.207 2.848 1.448", "H -0.336 4.512 -0.293", "H -2.125 2.913 -0.019", "H -2.396 0.870 -2.670", "H -0.682 1.114 -4.352", "H -0.749 -0.870 -2.983", "H 1.534 -0.296 0.887", "H 3.261 1.020 -0.167", "H 2.347 -0.900 -1.307", "H -1.110 -0.970 -0.102", "H -2.244 0.107 -0.016", "H -0.083 -0.960 3.164", "H 0.008 -2.866 0.118", "H -0.270 -2.535 -1.381", "H -0.986 0.101 1.778", "H -0.275 0.951 2.891", "H 0.945 -2.814 2.124", "H 2.041 -3.137 1.083"], "saddle 1": ["Si -0.601 -0.077 -2.800", "Si 0.474 1.202 -1.155", "Si -0.765 2.716 0.135", "Si 2.533 0.461 -0.317", "Cl 1.316 2.746 -2.524", "O -0.521 -0.455 0.426", "F 1.301 -2.448 3.008", "O -3.215 -0.426 0.002", "O 0.318 -0.237 2.949", "O 0.465 -2.998 0.390", "H -1.830 0.636 -3.241", "H 0.307 -0.207 -3.970", "H -0.979 -1.435 -2.337", "H 0.182 3.679 0.756", "H -1.672 3.472 -0.769", "H -1.575 2.086 1.207", "H 3.382 0.039 -1.462", "H 2.429 -0.664 0.642", "H 3.198 1.608 0.358", "H -0.204 -1.386 0.304", "H -1.503 -0.478 0.303", "H 0.915 -1.503 3.016", "H -3.460 -1.004 -0.739", "H -3.514 0.456 -0.270", "H -0.047 -0.201 2.019", "H 0.990 0.461 2.998", "H 1.220 -3.098 -0.210", "H 0.860 -2.946 1.285"], "intermediate 1": ["Si -1.532 -0.577 -1.324", "Si 0.787 -0.888 -1.279", "Si 1.636 -2.903 -0.452", "Si 2.127 0.401 -2.696", "Cl 0.356 -2.254 -3.381", "O -1.384 3.107 1.394", "F 0.634 2.675 0.199", "O -2.221 0.835 2.594", "O -0.012 -0.801 2.394", "O 1.169 0.118 0.310", "H -1.945 0.085 -2.589", "H -2.232 -1.883 -1.220", "H -1.999 0.277 -0.195", "H 2.764 -3.367 -1.299", "H 2.142 -2.763 0.944", "H 0.578 -3.946 -0.449", "H 2.761 1.542 -1.975", "H 3.215 -0.435 -3.266", "H 1.317 0.960 -3.808", "H -0.263 2.863 0.713", "H -2.088 3.394 0.789", "H 0.999 1.098 0.276", "H -1.721 2.279 1.832", "H -2.595 0.974 3.479", "H -2.934 0.423 2.077", "H 0.512 -0.753 3.209", "H 0.735 -0.226 1.172", "H -0.805 -0.234 2.551"], "saddle 2": ["Si -1.751 -0.888 0.799", "Si -0.786 0.164 -1.058", "Si -2.333 1.007 -2.602", "Si 1.179 1.426 -0.870", "Cl -1.721 2.372 0.367", "O 2.541 -1.419 1.151", "F 1.427 0.170 3.095", "O 1.348 -2.772 -0.745", "O -0.196 -1.327 -1.914", "O 0.028 2.143 2.922", "H -3.215 -0.636 0.806", "H -1.548 -2.363 0.704", "H -1.173 -0.435 2.085", "H -2.332 0.167 -3.836", "H -3.708 0.987 -2.042", "H -1.990 2.396 -3.002", "H 2.299 0.704 -1.542", "H 1.579 1.668 0.536", "H 1.017 2.733 -1.558", "H 3.084 -2.003 1.703", "H 2.055 -0.849 1.785", "H 0.823 0.982 2.996", "H 2.060 -3.058 -1.342", "H 1.791 -2.249 0.001", "H 0.573 -2.037 -1.365", "H 0.080 -1.238 -2.842", "H -0.598 2.170 3.664", "H -0.532 2.187 2.104"], "the products' complex": ["Si -1.499 -2.046 1.551", "Si 0.570 -1.237 0.777", "Si 1.294 0.488 2.208", "Si 2.165 -2.964 0.766", "Cl -2.380 -0.249 -1.876", "O -2.046 1.923 0.304", "F -0.043 3.160 -0.096", "O -0.481 1.491 -3.678", "O 1.181 1.616 -1.768", "O 0.432 -0.646 -0.802", "H -2.064 -3.079 0.645", "H -2.483 -0.942 1.706", "H -1.265 -2.659 2.887", "H 0.189 1.427 2.534", "H 1.787 -0.119 3.474", "H 2.405 1.256 1.584", "H 2.339 -3.482 2.149", "H 1.731 -4.082 -0.114", "H 3.478 -2.463 0.277", "H -2.004 1.456 1.155", "H -2.172 1.217 -0.386", "H -1.193 0.977 -3.224", "H -0.886 2.342 -3.914", "H 0.549 1.636 -2.596", "H 0.794 2.274 -1.118", "H 1.007 0.699 -1.349", "H -0.487 -0.608 -1.187", "H -0.919 2.611 0.093"], "saddle 3": ["Si 1.009 0.567 -1.801", "Si -0.388 -1.124 -0.988", "Si 0.591 -3.155 -0.369", "Si -2.629 -1.126 -1.659", "Cl -0.033 -2.074 -3.378", "O 0.368 3.562 1.393", "F 2.300 2.104 2.667", "O -1.525 1.819 0.968", "O 1.903 -0.168 1.945", "O -0.594 -0.400 0.747", "H 1.266 1.614 -0.772", "H 0.388 1.232 -2.974", "H 2.322 0.000 -2.203", "H 0.668 -3.288 1.115", "H -0.201 -4.301 -0.883", "H 1.975 -3.246 -0.902", "H -2.825 -0.246 -2.840", "H -3.515 -0.620 -0.570", "H -3.079 -2.499 -2.002", "H 1.102 3.091 1.844", "H 0.747 3.875 0.556", "H 2.134 1.139 2.383", "H -1.998 2.062 0.154", "H -0.788 2.504 1.099", "H 0.991 -0.253 1.578", "H 1.955 -0.806 2.675", "H -1.052 0.696 0.846", "H -1.093 -0.959 1.368"], "intermediate 2": ["Si -0.561 1.814 2.968", "Si -0.547 -0.161 1.717", "Si -2.017 -0.305 -0.098", "Si 0.032 -2.153 2.797", "Cl -2.785 -0.551 3.045", "O 1.730 -1.555 -1.250", "F 0.954 0.103 0.828", "O 1.568 0.434 -2.867", "O 1.197 2.159 -1.004", "O -0.608 0.268 -4.245", "H 0.632 2.657 2.655", "H -0.528 1.528 4.426", "H -1.767 2.630 2.670", "H -2.702 -1.624 -0.133", "H -1.294 -0.152 -1.395", "H -3.048 0.764 -0.041", "H 1.415 -2.582 2.429", "H -0.887 -3.257 2.416", "H -0.001 -1.994 4.274", "H 2.622 -1.920 -1.138", "H 1.534 -1.083 -0.414", "H 1.952 2.743 -0.830", "H 1.434 1.192 -2.186", "H 0.712 0.349 -3.418", "H 1.664 -0.412 -2.294", "H 1.158 1.547 -0.239", "H -0.543 -0.348 -4.994", "H -1.314 -0.092 -3.682"]}, "notes_on_the_results": {"doubts": ["For saddle 1: the surface is so flat that the vibrations don't confirm it as a saddle."]}, "run_times": ["search by a learned potential (OrbMol-v2) plus a model of solvation (28 atoms): 989 s on 32 vCPUs (AMD EPYC).", "convergence of saddles, with the descents to their ends, by B3LYP-D4 in C-PCM water, in PySCF, 10 runs (28 atoms): 187 to 2,024 s each on 8 vCPUs (AMD EPYC, Intel Xeon).", "relaxation of the lowest candidates by B3LYP-D4 in C-PCM water, in PySCF, 4 runs (28 atoms): 359 to 612 s each on 8 vCPUs (AMD EPYC, Intel Xeon).", "vibrations by B3LYP-D4 in C-PCM water, in PySCF, 7 runs (28 atoms): 456 to 661 s each on 32 vCPUs (AMD EPYC, Intel Xeon).", "search by a learned potential (OrbMol-v2) plus a model of solvation, 3 runs (14 to 15 atoms): 21 to 386 s each on 16 vCPUs (AMD EPYC).", "relaxation of the lowest candidates by B3LYP-D4 in C-PCM water, in PySCF, 5 runs (2 to 15 atoms): 16 to 144 s each on 4 vCPUs (AMD EPYC).", "vibrations by B3LYP-D4 in C-PCM water, in PySCF, 2 runs (14 to 15 atoms): 125 to 177 s each on 16 vCPUs (AMD EPYC).", "vibrations by B3LYP-D4 in C-PCM water, in PySCF, 3 runs (2 to 14 atoms): 7 to 233 s each on 4 vCPUs (AMD EPYC).", "search by a learned potential (OrbMol-v2) plus a model of solvation, 2 runs (2 to 3 atoms): 9 to 10 s each on 4 vCPUs (AMD EPYC).", "def2-TZVPD single points in PySCF, in four functionals in SMD water, and in ωB97M-V also in C-PCM and a vacuum, 12 runs (2 to 28 atoms): 9 to 1,004 s each on 4 vCPUs (AMD EPYC)."]}